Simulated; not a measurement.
{"formula": "CuInTe2", "space_group": "I-42d", "property": "sound speeds, the Debye temperature, and rough estimates of the thermal conductivity", "method": {"name": "Christoffel's equation for sound, starting from the crystal as relaxed in AM05", "program": "VASP 6.6.1", "run_in": "AM05", "by_quantity": ["Debye temperature, longitudinal speed of sound, transverse speed of sound: AM05, from the elastic constants"], "in_general": "The elastic constants, from strained cells in the ground state's own method, give the speeds and the Debye temperature. Cahill's model gives the conductivity of a glass, and Slack's formula a rough one for the crystal, with no scattering calculated and the anharmonicity guessed from Poisson's ratio. In our test on 51 measured crystals, with r²SCAN's elastic constants, Slack's was typically off by a factor of 2.6, either way. The ground state's own program gives the stresses. Our own scripts fit the elastic constants to them, and apply the published formulas."}, "values": {"longitudinal_sound_speed_of_a_polycrystal_in_km/s": 3.56, "shear_sound_speed_of_a_polycrystal_in_km/s": 1.88, "Debye_mean_of_the_sound_speeds_in_km/s": 2.08, "highest_sound_speed_in_any_direction_in_km/s": 3.79, "lowest_sound_speed_in_any_direction_in_km/s": 1.48, "acoustic_impedance_of_a_polycrystal_in_MRayl": 21.4, "Debye_temperature_from_the_elastic_constants_in_K": 200, "least_lattice_thermal_conductivity_at_300_K_by_Cahill's_model_in_W/(m_K)": 0.41, "lattice_thermal_conductivity_at_300_K_by_Slack's_formula_in_W/(m_K)": null}, "structure": {"cell": {"a": 6.199, "c": 12.432}, "sites": [["Cu", "4a", 0, 0, 0], ["In", "4b", 0, 0, 0.5], ["Te", "8d", 0.2137, 0.25, 0.125]], "relaxed_in": "AM05", "starting_structure": "a measured one from the Crystallography Open Database"}, "notes_on_the_results": {"notes": ["Sound, from the elastic constants by VASP's AM05: in a polycrystal 3.56 km/s lengthwise and 1.88 in shear, from a bulk modulus of 47.9 GPa, a shear modulus of 21.3 GPa and a density of 6.03 g/cm³. Its acoustic impedance is 21.4 MRayl.", "The three waves' speeds in km/s are 3.30, 2.21 and 2.19 along a; 3.30, 2.19 and 2.19 along c. Over all directions they range from 1.48 to 3.79.", "Debye temperature: 200 K, from a mean speed of 2.08 km/s, which is over the single crystal's directions and weights the slowest waves most.", "Cahill's model gives 0.41 W/(m K) at 300 K for the conductivity that its lattice would have as a glass, which is roughly the least that it could have.", "In AM05 it is a metal, whose electrons carry and scatter heat, so Slack's estimate is left out."]}, "run_times": {"this_calculation": ["The learned potential PET-OMat, finite-difference Hessian to precondition DFT's relaxation, 4 runs (8 atoms): 9 to 11 s each on 4 vCPUs (Intel Xeon), summing to 41 s.", "VASP, AM05 relaxation in a fixed cell for the elastic constants, 4 runs (8 atoms, 11×11×11 k-mesh): from 12 min (3 steps) to 29 min (4 steps) on 16 vCPUs, summing to 79 min.", "Together these used 21 vCPU-hours."]}}